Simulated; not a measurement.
{"title": "HF breaking its H–F bond, on bare W(110)", "sort": "an etchant's dissociation", "process": "chemical etching, by neutral molecules or atoms in a vacuum, with no ions, light or solvent", "equation": "the surface + HF(g) → F (on 1 W) + H (on 2 W)", "notation": "A star marks an atom that is bound to the rest of the solid, a dot a dangling bond, and (g) one molecule or atom in the gas.", "surface": "bare W(110).", "molecules": ["HF, hydrogen fluoride"], "series": [{"series": "A molecule breaks one of its bonds on a bare surface (the surface: bare W(110))", "what_changes": "the etchant", "here": "HF"}, {"series": "A molecule breaks one of its bonds on a bare surface (the etchant: HF)", "what_changes": "the surface and its site", "here": "bare W(110)"}], "method": {"slab": "The slab was cut from the bulk crystal, with 4 atomic layers. The lowest 2 are held at the bulk's places. For this record DFT relaxed all but the 32 held atoms of the slab's 64 (W₆₄), in a periodic cell of 10.95 by 10.95 Å at 109° (1.13 nm²) that is 22.5 Å high.", "dft": "Plane-wave PAW DFT, with a cutoff of 570 eV (around which the plane waves fade out), a 3×3 mesh of k-points centred on Γ, Gaussian smearing of 0.2 eV and a dipole correction. Each gas is one molecule in a box, at the same cutoff. Structures were converged on r²SCAN+rVV10's own forces, to 0.03 eV/Å unless a doubt says otherwise, by our optimiser, in which a learned potential only chooses the next point. Each energy is then a single point with a search for lower electronic states, magnetic ones included. The values in rev-vdW-DF2 and RPBE are such single points on r²SCAN+rVV10's structures, and not those methods' own minima or saddles. RPBE has no dispersion term, so can put a state that dispersion binds, as it does a large adsorbed molecule, far too high.", "search": "Paths were searched with the potential PET-MAD (PET-MAD-S 1.6, learned from r²SCAN without spin), with D3(BJ) added. From 2 choices of reacting atoms it relaxed 109 poses with the bonds half made, tried to climb from 15 of them to saddles, and drove the bonds from 10 other starts, and found 24 paths, repeats included. 3 of the lowest paths were then tried in DFT. The record gives one that runs downhill from the gas if there is one, and otherwise the lowest, preferring those without side reactions. Each saddle has a negative curvature in DFT, and was followed down on both sides. A lower path, or another reaction altogether, may exist. Any barrier between the gas and the path's start wasn't searched for in DFT. Beside those counts, a second search from 32 new starts, with another learned potential, offered DFT no further path. The lowest product was sought from poses of the whole gas, and then by 414 relaxations in another learned potential, with the fragments set down at random sites or as in like cases' products. DFT relaxed 4 of the forms that those searches gave. The times that are listed leave out those searches' runs on the potentials.", "zero_point_terms": "They are harmonic, from the vibrations of 4 atoms at and around the reacting bonds, with all the others held.", "warnings": "The optimiser's points go through the program's interface for dynamics, which can warn of a trajectory's energy whenever the search jumps to an unrelated structure. A real change of electronic state at a given structure shows against its single point, and is then listed as a doubt."}, "known_errors": ["This sort of step hasn't been checked against measurements. Where 17 saddles from the same search were set against experiments, mostly for small molecules on silicon and metals, r²SCAN+rVV10's energy from the gas was off by 0.38 eV on average (70% of their mean size), and too low in 16. In a related check of 14 measured bonds of H, O, Cl and I atoms to metals, r²SCAN+rVV10 overbound by a mean 12% (28% in the four with a halogen), where RPBE erred by 5%.", "In a random 44 steps with a whole barrier, a harder search from another seed moved that by a mean 0.04 eV (3%), and lowered no highest saddle by over 0.05 eV, but in two it found only a barrier 0.3 or 0.5 eV (5 or 48%) higher. Of eight with a partial or stray path, it lowered one by 1.05 eV (75% of those barriers' mean). Of 11 with no barrier, it gave a saddle in one. ", "Energies are electronic ones, extrapolated to no smearing, with no zero-point, thermal or entropy terms and no spin–orbit coupling. They hold for this slab and coverage, and the slab's size wasn't varied for this case."], "reacting_bonds": {"mechanism_searched": "One H–F bond parts. The halves were drawn towards open atoms of the surface, but are free to end anywhere, or to part further.", "site_and_mechanism": "with F drawn to W and H to W", "bonds_to_break": ["F65–H66"], "pairs_that_the_search_drew_together": ["W49–F65", "W54–H66"]}, "outcome": "One saddle was found on the path. The lowest product found is F (on 2 W) + H (on 3 W).", "values": [{"quantity": "barrier", "definition": "The energy of the saddle less that of the path's start.", "eV": {"r²SCAN+rVV10": 0.09, "rev-vdW-DF2": 0.08, "RPBE": 0.13}, "agreement": "The slab's 2 methods with dispersion span 0.01 eV.", "zero_point_term_to_add_eV": {"r²SCAN+rVV10": -0.12}}, {"quantity": "saddle's energy from the gas", "definition": "The energy of the saddle less that of the reactants apart. It's negative where the saddle lies below the gas's level.", "eV": {"r²SCAN+rVV10": -0.33, "rev-vdW-DF2": -0.22, "RPBE": 0.13}, "agreement": "The slab's 2 methods with dispersion agree on the sign, and span 0.11 eV, or 33% of r²SCAN+rVV10's value. RPBE, without dispersion, has the opposite sign to r²SCAN+rVV10.", "zero_point_term_to_add_eV": {"r²SCAN+rVV10": -0.1}}, {"quantity": "reverse barrier", "definition": "The energy of the saddle less that of the path's end.", "eV": {"r²SCAN+rVV10": 1.7, "rev-vdW-DF2": 1.59, "RPBE": 1.58}, "agreement": "The slab's 2 methods with dispersion span 0.11 eV, or 6% of r²SCAN+rVV10's value.", "zero_point_term_to_add_eV": {"r²SCAN+rVV10": -0.08}}, {"quantity": "adsorption energy", "definition": "The energy of the path's start less that of the reactants apart. It's negative where the gas binds, before it reacts. Only places near the reacting sites were searched.", "eV": {"r²SCAN+rVV10": -0.41, "rev-vdW-DF2": -0.3, "RPBE": -0.01}, "agreement": "The slab's 2 methods with dispersion agree on the sign, and span 0.11 eV, or 27% of r²SCAN+rVV10's value.", "zero_point_term_to_add_eV": {"r²SCAN+rVV10": 0.02}}, {"quantity": "reaction energy", "definition": "The energy of the path's end less that of the reactants apart. It's negative where the step releases energy. The product is the minimum in which this path ends, and may not be the lowest.", "eV": {"r²SCAN+rVV10": -2.03, "rev-vdW-DF2": -1.8, "RPBE": -1.46}, "agreement": "The slab's 2 methods with dispersion agree on the sign, and span 0.23 eV, or 11% of r²SCAN+rVV10's value. RPBE, without dispersion, has the same sign as r²SCAN+rVV10.", "zero_point_term_to_add_eV": {"r²SCAN+rVV10": -0.03}}, {"quantity": "reaction energy to the lowest product found", "definition": "The energy of the same bond's splitting, to the lowest product of a separate search over sites and conformers, which a learned potential proposed and DFT relaxed. No path to that product was calculated. This case's series take this value. In it F65 is bonded to W61 and W64; H66 is bonded to W50, W54 and W49.", "eV": {"r²SCAN+rVV10": -2.19, "rev-vdW-DF2": -1.89, "RPBE": -1.43}, "agreement": "The slab's 2 methods with dispersion agree on the sign, and span 0.30 eV, or 14% of r²SCAN+rVV10's value. RPBE, without dispersion, has the same sign as r²SCAN+rVV10."}], "rate_constants": {"about": "log₁₀ of rates in s⁻¹ over one saddle at one site, by harmonic transition-state theory. Each takes its method's energies, and r²SCAN+rVV10's quantum vibrations of the atoms that the zero-point terms cover, with those under 50 cm⁻¹ raised to that. The spread is that of the methods with dispersion. It isn't the whole error, since tunnelling, other paths, anharmonic motion and the other atoms' entropy are left out. None is given where a barrier is too low for the theory, or from a molecule that the method binds by under 3kT. They haven't been checked against measurements, and aren't rates of growth or etching.", "tables": [{"of": "Backwards from the path's end over the saddle.", "rates": [{"celsius": 25, "log10_per_second": {"r²SCAN+rVV10": -15.0, "rev-vdW-DF2": -13.0, "RPBE": -13.0}, "spread_in_decades": 2.0}, {"celsius": 250, "log10_per_second": {"r²SCAN+rVV10": -3.0, "rev-vdW-DF2": -1.9, "RPBE": -1.8}, "spread_in_decades": 1.1}, {"celsius": 600, "log10_per_second": {"r²SCAN+rVV10": 3.4, "rev-vdW-DF2": 4.1, "RPBE": 4.1}, "spread_in_decades": 0.7}]}]}, "states": {"about": "All of these are r²SCAN+rVV10's, unless a key names another method. An atom's number is its place in the cell, and a bonded neighbour is any atom within about 1.3 times the sum of the covalent radii, which at a saddle can be a mere contact. Energies count from the surface before the step, with any arriving gas far away. An imaginary wavenumber is from DFT's curvature along a direction that the optimiser's model gave, so its size is a lower limit. Stiff vibrations are the harmonic ones above 1300 cm⁻¹, of the atoms around the reacting bonds alone. Where a molecule has no bound empty level, its LUMO is a state of its box. A d band's centre is taken from 10 eV below the Fermi level to 5 eV above. The dipole is the whole cell's, and is positive where its positive end is on top.", "in_order": [{"state": "the surface before the step", "is": "a minimum", "bonded_neighbours_Å": {"W49": "10 W at 2.68 to 3.16", "W54": "10 W at 2.68 to 3.16"}, "bader_charges_e": {"W49": -0.06, "W54": -0.06}, "work_function_eV": 4.99, "d_band_centres_from_the_fermi_level_eV": {"W49": -0.2, "W54": -0.2}, "dipole_e_Å": 0.06}, {"state": "the arriving gas", "is": "a molecule of HF", "lengths_Å": {"F65–H66": 0.92}, "stiff_vibrations_per_cm": [4095], "bonded_neighbours_Å": {"F65": "H66 0.92", "H66": "F65 0.92"}, "bader_charges_e": {"F65": -0.72, "H66": 0.72}, "homo_lumo_gap_eV": {"r²SCAN+rVV10": 9.73}}, {"state": "the path's start", "is": "a minimum", "energy_eV": -0.41, "lengths_Å": {"F65–H66": 0.96, "W49–F65": 2.38, "W54–H66": 2.97}, "stiff_vibrations_per_cm": [3329], "bonded_neighbours_Å": {"W49": "F65 2.38, 10 W at 2.72 to 3.18", "W54": "10 W at 2.68 to 3.18", "F65": "H66 0.96, W49 2.38", "H66": "F65 0.96"}, "bader_charges_e": {"W49": 0.12, "W54": -0.13, "F65": -0.77, "H66": 0.68, "sum over the atoms from the gas": -0.09}, "work_function_eV": 4.91, "dipole_e_Å": 0.11}, {"state": "the saddle", "is": "a saddle", "energy_eV": -0.33, "lengths_Å": {"F65–H66": 1.14, "W49–F65": 2.19, "W54–H66": 2.44}, "imaginary_wavenumber_per_cm": 898, "bonded_neighbours_Å": {"W49": "F65 2.19, 10 W at 2.73 to 3.18", "W54": "10 W at 2.68 to 3.18", "F65": "H66 1.14, W49 2.19", "H66": "F65 1.14"}, "bader_charges_e": {"W49": 0.26, "W54": -0.05, "F65": -0.71, "H66": 0.29, "sum over the atoms from the gas": -0.42}, "work_function_eV": 5.09, "dipole_e_Å": -0.01}, {"state": "the path's end", "is": "a minimum", "energy_eV": -2.03, "lengths_Å": {"F65–H66": 2.74, "W49–F65": 1.88, "W54–H66": 1.88}, "stiff_vibrations_per_cm": [1354], "bonded_neighbours_Å": {"W49": "F65 1.88, 10 W at 2.72 to 3.27", "W54": "H66 1.88, 10 W at 2.69 to 3.22", "F65": "W49 1.88", "H66": "W50 1.88, W54 1.88"}, "bader_charges_e": {"W49": 0.54, "W54": 0.14, "F65": -0.66, "H66": -0.45, "sum over the atoms from the gas": -1.11}, "work_function_eV": 5.13, "dipole_e_Å": -0.04, "other_bonds_since_the_reactants": "W50–H66 formed"}]}, "structures": {"about": "Positions in Å of the reacting groups and the atoms that hold them, with the vacuum along +z. The minima and saddles are r²SCAN+rVV10's. The slab is periodic in its plane, so two bonded atoms may be printed a cell apart.", "the path's start": "W49 3.65 5.16 12.70; W50 2.74 7.76 12.63; W54 5.48 7.76 12.64; F65 3.80 5.38 15.06; H66 4.31 6.17 14.86", "the saddle": "W49 3.65 5.15 12.72; W50 2.76 7.77 12.63; W54 5.48 7.76 12.66; F65 3.83 5.63 14.85; H66 4.08 6.57 14.27", "the path's end": "W49 3.63 5.11 12.89; W50 2.76 7.79 12.65; W54 5.49 7.74 12.66; F65 3.70 5.13 14.77; H66 4.12 7.71 13.95"}, "run_times": ["search for the step's paths with the learned potential PET-MAD and D3(BJ) (66 atoms): 622 s on 16 vCPUs (Intel Xeon).", "starts for a second search with the learned potential PET-MAD and D3(BJ) (66 atoms): 128 s on 8 vCPUs (Intel Xeon).", "searches for saddles and their ends with a learned potential, and not DFT (66 atoms): 20 s on one shared H100.", "r²SCAN+rVV10 relaxation, with the learned potential PET-MAD choosing the steps, 7 runs (64 to 66 atoms): 114 to 338 s each on 16 vCPUs (AMD EPYC, AMD EPYC 9755, Intel Xeon, Intel Xeon 6975P-C).", "r²SCAN+rVV10 single point, with a search for lower electronic states, 10 runs (64 to 66 atoms): 458 to 1,187 s each on 16 vCPUs (AMD EPYC, AMD EPYC 9755, Intel Xeon, Intel Xeon 6975P-C).", "r²SCAN+rVV10 relaxation of a molecule in the DFT code, with the learned potential PET-MAD choosing the steps (2 atoms): 11 s on 8 vCPUs (AMD EPYC).", "r²SCAN+rVV10 single point of a molecule in the DFT code, with a search for lower electronic states (2 atoms): 17 s on 8 vCPUs (AMD EPYC).", "r²SCAN+rVV10 search for saddles and their ends in the DFT code, with the learned potential PET-MAD choosing the steps (66 atoms): 1,467 s on 16 vCPUs (AMD EPYC).", "rev-vdW-DF2 single point, with a search for lower electronic states, 2 runs (64 to 66 atoms): 264 to 492 s each on 16 vCPUs (AMD EPYC, AMD EPYC 9755).", "RPBE single point, with a search for lower electronic states, 2 runs (64 to 66 atoms): 378 to 511 s each on 16 vCPUs (AMD EPYC 9755, Intel Xeon).", "rev-vdW-DF2 single point of a molecule in the DFT code, with a search for lower electronic states (2 atoms): 9 s on 8 vCPUs (AMD EPYC).", "RPBE single point of a molecule in the DFT code, with a search for lower electronic states (2 atoms): 6 s on 8 vCPUs (AMD EPYC).", "rev-vdW-DF2 single points on 3 structures in the DFT code, with a search for lower electronic states (66 atoms): 1,625 s on 16 vCPUs (Intel Xeon).", "RPBE single points on 3 structures in the DFT code, with a search for lower electronic states (66 atoms): 1,687 s on 16 vCPUs (Intel Xeon).", "r²SCAN+rVV10 force constants by finite differences in the DFT code, 4 runs (64 to 66 atoms): 353 to 1,393 s each on 16 vCPUs (AMD EPYC, Intel Xeon).", "r²SCAN+rVV10 force constants by finite differences in the DFT code (2 atoms): 25 s on 8 vCPUs (AMD EPYC)."]}